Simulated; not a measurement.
{"formula": "SrIn", "space_group": "Fdd2", "property": "Seebeck coefficient against doping and temperature", "of": {"carriers": "holes"}, "method": {"name": "Boltzmann equation at a constant relaxation time, on HSE06's bands with spin–orbit coupling, as our own script fitted them to its levels and r²SCAN's", "program": "The DFT code and BoltzTraP2 26.3.1", "known_error": "In our tests on five undoped semimetals at 300 K, it had the wrong sign in two, and missed the measured coefficients by 8 to 79 μV/K, while it gave another, Fe₂VAl, a false gap of about 1 eV. Our only test on a doped crystal whose bands overlap by over 0.1 eV in r²SCAN was Cu₃SbSe₄, which is really a semiconductor, and there it missed measured coefficients by up to 370 μV/K."}, "notes": ["BoltzTraP2 interpolated the bands from 614 k-points that symmetry leaves distinct, and misses further points near the edges by about 3 meV.", "Each mass is that of one parabolic band with as many holes and the same conductivity or Seebeck coefficient. Those are of the holes alone, and count the undoped crystal's own among them.", "The values without an axis are for grains of all orientations side by side.", "While one sign of carrier conducts, the coefficient depends on how the relaxation time changes with energy, and not on its length. The second set of values has scattering in proportion to the density of states, which in doped crystals missed measurements by more, nearly always falling short, and sometimes had the wrong sign. Among undoped semimetals it had the measured sign in CoSi, NbP, NbAs and TaAs, but on r²SCAN's bands not in Fe₂VAl.", "Doping only moves the Fermi level in the static crystal's bands, which is crude at 10²¹ per cm³. Phonon drag and polarons are left out, and whether the crystal can be so doped or so heated isn't calculated."], "caution": "Some of these results are doubtful; see the notes after them.", "structure": {"cell": {"a": 10.094, "b": 25.946, "c": 8.406}, "sites": [["Sr", "16b", 0.1016, 0.07, 0], ["Sr", "16b", 0.1043, 0.3267, 0.7646], ["In", "16b", 0.1196, 0.2129, 0.962], ["In", "16b", 0.1245, 0.4647, 0.8012]], "relaxed_in": "r²SCAN", "starting_structure": "a calculated one from the Materials Project"}, "values": {"net_doping_per_cm3": [1e+18, 1e+19, 1e+20, 1e+21], "seebeck_coefficient_microvolt_per_K": {"300 K": [-40, -39, -25, 50], "600 K": [-65, -63, -46, 67], "900 K": [-71, -70, -58, 51]}, "seebeck_coefficient_with_scattering_by_density_of_states_microvolt_per_K": {"300 K": [-31, -29, -14, 14], "600 K": [-56, -56, -48, 8], "900 K": [-64, -64, -61, -14]}, "seebeck_coefficient_by_axis_microvolt_per_K": {"a": {"300 K": [-48, -47, -35, 42], "600 K": [-63, -62, -47, 53], "900 K": [-66, -65, -56, 36]}, "b": {"300 K": [-69, -68, -56, 37], "600 K": [-115, -114, -108, 15], "900 K": [-127, -127, -126, -42]}, "c": {"300 K": [29, 29, 35, 64], "600 K": [21, 23, 47, 100], "900 K": [6, 8, 29, 107]}}, "conductivity_over_relaxation_time_1e18_per_ohm_m_s": {"300 K": [17, 16, 15, 30], "600 K": [23, 22, 21, 29], "900 K": [31, 31, 29, 31]}, "conductivity_over_relaxation_time_by_axis_1e18_per_ohm_m_s": {"a": {"300 K": [24, 23, 21, 40], "600 K": [31, 31, 29, 38], "900 K": [40, 40, 38, 39]}, "b": {"300 K": [17, 16, 14, 13], "600 K": [24, 23, 20, 14], "900 K": [32, 31, 28, 17]}, "c": {"300 K": [9.4, 9.5, 10, 36], "600 K": [13, 13, 14, 37], "900 K": [20, 20, 21, 38]}}, "undoped_seebeck_coefficient_microvolt_per_K": {"300 K": -40, "600 K": -65, "900 K": -71}, "undoped_seebeck_coefficient_with_scattering_by_density_of_states_microvolt_per_K": {"300 K": -31, "600 K": -57, "900 K": -64}, "undoped_seebeck_coefficient_by_axis_microvolt_per_K": {"a": {"300 K": -48, "600 K": -63, "900 K": -66}, "b": {"300 K": -69, "600 K": -115, "900 K": -127}, "c": {"300 K": 29, "600 K": 20, "900 K": 5}}, "undoped_conductivity_over_relaxation_time_1e18_per_ohm_m_s": {"300 K": 17, "600 K": 23, "900 K": 31}, "undoped_conductivity_over_relaxation_time_by_axis_1e18_per_ohm_m_s": {"a": {"300 K": 24, "600 K": 31, "900 K": 40}, "b": {"300 K": 17, "600 K": 24, "900 K": 32}, "c": {"300 K": 9.4, "600 K": 13, "900 K": 20}}, "undoped_carriers_of_each_sign_per_cm3": {"300 K": 1.4e+20, "600 K": 2e+20, "900 K": 3.1e+20}, "fermi_level_below_the_valence_band_top_eV": {"300 K": [0.1, 0.11, 0.13, 0.29], "600 K": [0.11, 0.11, 0.13, 0.28], "900 K": [0.1, 0.1, 0.12, 0.26]}, "conductivity_mass_in_electron_masses": {"300 K": [0.53, 0.53, 0.57, 0.95], "600 K": [0.69, 0.69, 0.72, 1.0], "900 K": [0.85, 0.85, 0.87, 1.1]}, "seebeck_mass_in_electron_masses": {"300 K": [0.8, 0.8, 0.78, 1.7], "600 K": [0.94, 0.95, 0.97, 1.4], "900 K": [1.1, 1.1, 1.1, 1.3]}, "highest_power_factor_over_relaxation_time_1e10_W_per_m_K2_s": {"300 K": 7.5, "600 K": 13, "900 K": 8.1}, "doping_at_that_power_factor_per_cm3": {"300 K": 1e+21, "600 K": 1e+21, "900 K": 1e+21}, "seebeck_coefficient_at_that_power_factor_microvolt_per_K": {"300 K": 50, "600 K": 67, "900 K": 51}, "overlap_of_these_bands_eV": 0.16}, "ground_state": {"method": "r²SCAN", "program": "dft", "energy_above_hull_meV_per_atom": 0, "magnetic_order": "none"}, "notes_on_the_results": {"notes": ["The bands are r²SCAN's, corrected by a fit to HSE06's own levels at 46 k-points. Near the edges the fit misses a point that is left out of it by about 7 meV, on average.", "The bands have an overlap of 0.16 eV, against an overlap of 0.15 eV in r²SCAN with spin–orbit coupling. A narrow gap or an overlap can change much with the method, and these results with it.", "Within 0.3 eV of their top, the valence bands have maxima at a point near k = (0, 0, 0.77) (2 valleys) and at a point near k = (0.02, 0.02, 0.65) (2 valleys, 0.22 eV lower). Here k is in the reciprocal axes of the conventional cell. Valleys with a barrier of under 15 meV between them count as one.", "If the real crystal has a gap, even HSE06 may leave it too narrow or closed, since the structure was relaxed without one, which can move the bonds that set it.", "The undoped crystal's own electrons and holes change the coefficient by 10 μV/K or more up to 10²⁰ per cm³ at 300 K, up to 10²¹ at 600 K and up to 10²¹ at 900 K, and the second set's often at heavier doping and lower temperature too. Those values, of which some even have their sign reversed, hang on the overlap, and on giving electrons and holes the same relaxation time.", "The undoped values hang on the overlap, and the coefficient above all on the assumption that electrons and holes have the same relaxation time.", "The highest power factor is sought among the dopings of 10¹⁷ to 10²¹ per cm³ that give the coefficient the carriers' own sign, and leave the Fermi level within 0.5 eV of the overlap. At 300, 600 and 900 K it is still rising at one of those limits. At 300, 600 and 900 K its coefficient is under 100 μV/K in size, so the carriers' own conduction of heat would leave a poor thermoelectric.", "The remaining notes are on the crystal's structure and ground state.", "The ground state's bands, in r²SCAN, touch or overlap only slightly, and that functional can close a real gap."]}, "run_times": {"this_property": ["r²SCAN+SOC single point with band energies, 14 runs (16 atoms, 96 k-points): from 3.1 min (bands at 4 k-points) to 14 min (bands at 21 k-points) on 16 vCPUs, summing to 1.8 h.", "Gaussian-process model of a hybrid's correction to the bands, 4 runs: 9 to 11 s each on 4 vCPUs (Intel Xeon), summing to 39 s.", "HSE06+SOC single point with band energies, 6 runs (16 atoms, 9 k-points, light settings): from 4.0 min (bands at 6 k-points) to 38 min (bands at 9 k-points) on 32 vCPUs, summing to 88 min.", "BoltzTraP2, band interpolation and Boltzmann transport (16 atoms, 34 bands, 614 irreducible k-points): 11 s on 4 vCPUs (Intel Xeon).", "BoltzTraP2, band interpolation and search for valleys (16 atoms, 34 bands, 614 irreducible k-points): 7 s on 4 vCPUs (Intel Xeon).", "Together these used 75 vCPU-hours."]}}